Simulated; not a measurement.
{"formula": "CuFeO3", "space_group": "R-3", "property": "magnetic ground state among collinear orders", "method": {"name": "r²SCAN+U (U = 2.5 eV on Fe)", "program": "dft", "known_error": "On oxides and halides with a U in our tests, it told rightly whether a magnet has a net moment or is an antiferromagnet in 158 of 184, missed measured ordered moments by 0.3 μB on average, and gave an order to 10 of 11 that really have none. Its competing phases and elements may have used any of our builds. Put on one zero, their energies agreed within 0.13 meV per atom in nine of ten, but about one magnetic run in fifty ended in another state."}, "notes": ["The moments are spins alone, and a site's is that within a sphere whose radius is about 0.4 of its atom's shortest bond.", "r²SCAN binds monovalent Cu in oxides too weakly against divalent Cu and the metal, by about 0.1 eV for each Cu atom in our test against measurement. So it makes Cu₂O unstable against CuO and Cu, though the real one is stable."], "caution": "Some of these results are doubtful; see the notes after them.", "structure": {"cell": {"a": 4.985, "c": 13.601}, "sites": [["Cu", "6c", 0, 0, 0.1534], ["Fe", "6c", 0, 0, 0.3563], ["O", "18f", 0.0026, 0.3066, 0.7504]], "relaxed_in": "r²SCAN+U (U = 2.5 eV on Fe)", "starting_structure": "a calculated one, made by putting other elements into a structure from the Materials Project or the Crystallography Open Database and relaxing it with the learned potential PET-OMat"}, "values": {"magnetic_order": "ferrimagnetic", "kind_of_order_is_decided_in_this_method": true, "net_moment_μB_per_formula_unit": 3.0, "magnetisation_T": 0.72, "site_moments_μB": {"Cu": -0.93, "Fe": 3.82, "O": -0.09}, "list_of_orders": [{"order": "the ground state's order (spins opposed in all of the Cu–Fe pairs at 2.78 Å, none of the Cu–Cu pairs at 2.94 Å, none of the Fe–Fe pairs at 2.99 Å and all of the Cu–Fe pairs at 3.78 Å)", "energy_meV_per_magnetic_atom": -240}, {"order": "spins opposed in none of the Cu–Fe pairs at 2.78 Å, none of the Cu–Cu pairs at 2.94 Å, all of the Fe–Fe pairs at 2.99 Å and none of the Cu–Fe pairs at 3.78 Å", "energy_meV_per_magnetic_atom": -185}, {"order": "spins opposed in none of the Cu–Fe pairs at 2.78 Å, all of the Cu–Cu pairs at 2.94 Å, all of the Fe–Fe pairs at 2.99 Å and all of the Cu–Fe pairs at 3.78 Å", "energy_meV_per_magnetic_atom": -162}, {"order": "parallel spins", "energy_meV_per_magnetic_atom": 0}]}, "ground_state": {"method": "r²SCAN+U", "program": "dft", "energy_above_hull_meV_per_atom": 32}, "notes_on_the_results": {"notes": ["By their coarse meshes of k-points, the list's energies can be several meV off.", "Spins are opposed in all of the Cu–Fe pairs at 2.76 Å and in none of the Cu–Cu pairs at 2.90 Å.", "This is the lowest state found from 17 collinear starts. The list's distances and energies, per Cu or Fe atom, are from rougher runs with fewer k-points, on the structure relaxed from parallel spins. With the two compared states relaxed and with the full k-points, this state lies 259 meV per Cu or Fe atom below parallel spins. The list leaves out further states, from −153 up.", "The crystal has moments on Cu, which has no U, and in our tests on such compounds the gap in r²SCAN+U was typically a third of HSE06's."]}}